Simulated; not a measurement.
{"formula": "Ba3In3Al", "space_group": "C2/m", "property": "orbital make-up of the electronic states", "method": {"name": "r²SCAN, with Löwdin's projections of the states", "program": "our DFT code", "known_error": "In our tests on 61 crystals, our DFT code and VASP agreed within 0.05 eV on a centre and 1 point on a share nine times in ten, but another choice of orbitals often changes a share by 10 to 60% of itself, and typically moves a centre by 0.1 eV, or by 0.3 for an early metal's d and 0.7 for a metal's p."}, "notes": ["Our DFT code projects the states on free atoms' orbitals, made orthogonal by Löwdin's method, and our own script averages over energy, so counts and shares are approximate.", "A shell's centre is the mean energy of the middle 80% of its filled states, over all its element's atoms, and its marks are the means around their 10% and 90% points. Its count includes its share of the bonds, so a formally empty shell has one too.", "Energies are from the Fermi level, and states are counted down to −17 eV. A shell may have gaps between its marks, so its centre is a mean and needn't be a level. Weight in a distant band can pull a mark far out, and the centre too.", "Densities of states are of both spins, and are converged to about 5%, except beside narrow peaks and in dips. Those at the Fermi level are averaged over about 0.1 eV, so beside a steep edge they take in its tail.", "The rest of the states lies in shells that aren't named, such as most elements' outer s, or in no orbital, as between the atoms. Most metals' empty p shells aren't projected on, so their neighbours' counts and shares take in part of that weight.", "The empty d shell of Ba is projected on for the shares, and not for the counts.", "The d shell of Ba is wide enough to take in part of the neighbours' states, so its weight at the Fermi level can be too high.", "These states are calculated without spin–orbit coupling, which would split Ba 5p and In 5p."], "values": {"filled_shells": {"Ba 5p": {"electrons_per_atom": 6.0, "centre_eV": -14.1, "lower_mark_eV": -14.4, "upper_mark_eV": -13.9}, "In 5s": {"electrons_per_atom": 1.4, "centre_eV": -5.09, "lower_mark_eV": -6.8, "upper_mark_eV": -2.5}, "In 5p": {"electrons_per_atom": 2.7, "centre_eV": -1.44, "lower_mark_eV": -6.0, "upper_mark_eV": -0.3}, "Al 3p": {"electrons_per_atom": 2.5, "centre_eV": -2.23, "lower_mark_eV": -6.8, "upper_mark_eV": -0.4}}, "states_at_the_fermi_level_per_eV_per_atom": 0.51, "mean_states_per_eV_per_atom_in_ranges_from_the_fermi_level": {"−1.5 to 0 eV": 0.76, "−0.3 to 0 eV": 0.66, "0 to 0.3 eV": 0.55, "0 to 1.5 eV": 0.69}, "shares_at_the_fermi_level_percent": {"In 5p": 47, "Ba 5d": 39, "Al 3p": 7, "In 5s": 2, "the rest": 6}, "states_at_the_fermi_level_per_eV_per_atom_of_its_element": {"Ba 5d": 0.47, "In 5s": 0.025, "In 5p": 0.56, "Al 3p": 0.24}}, "structure": {"cell": {"a": 13.325, "b": 4.742, "c": 17.292, "beta": 109.36}, "sites": [["Ba", "4i", 0.0178, 0, 0.3936], ["Ba", "4i", 0.11, 0, 0.9203], ["Ba", "4i", 0.2437, 0, 0.2365], ["In", "4i", 0.3221, 0, 0.4598], ["In", "4i", 0.3988, 0, 0.9217], ["In", "4i", 0.4633, 0, 0.7628], ["Al", "4i", 0.2834, 0, 0.6141]], "relaxed_in": "r²SCAN", "starting_structure": "a calculated one from the Alexandria database"}, "ground_state": {"method": "r²SCAN", "program": "our DFT code", "energy_above_hull_meV_per_atom": 28, "magnetic_order": "none"}, "notes_on_the_results": {"notes": ["Within 1.5 eV of the Fermi level the density of states, per eV and atom and averaged over about 0.1 eV, is highest (0.99) at +1.00 eV. Within 1.5 eV of the Fermi level it is lowest (0.48) at the lower end of that range."]}, "run_times": {"this_property": ["Our DFT code, r²SCAN single point with density of states, 2 runs (14 atoms, 8×8×8 k-mesh, 15×15×15 k-mesh for the density of states): 5.4 to 5.6 min each on 16 vCPUs (AMD EPYC).", "Of these, the runs added for the analysis of the shells (methods run: r²SCAN) used 89 vCPU-minutes.", "Of these, the runs added for the analysis of the Fermi level (methods run: r²SCAN) used 87 vCPU-minutes.", "A calculation may also rest on runs that weren't added for it."]}}